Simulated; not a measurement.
{"material": "amorphous Si₄₆C₂₅N₁₉H₁₀ at 2.580 g/cm³", "nominal_atomic_percent": {"C": 25.0, "H": 10.0, "N": 19.0, "Si": 46.0}, "how_its_cells_were_made": "Learned potentials (NEPs) cooled 6 melts of about 110 atoms (starting temperature 3700 to 4000 K) at 8.2 to 140 K/ps, at the stated density. Of several coolings of each, the amorphous one of lowest energy was annealed by the learned potential PET-MAD. The amorphous ones were 6 from the NEP fitted to PBEsol. VASP, in r²SCAN+rVV10 without spin, then relaxed each glass's atoms at 0 K. Springs hindered gas molecules from forming while it was hot. The density is an input. So fast a quench leaves far more dangling bonds than a real film has, and the composition may really crystallise or unmix.", "cell": "Number 3 of 6. One cell's values scatter about the glass's.", "atoms_in_the_cell": {"C": 27, "H": 11, "N": 21, "Si": 50}, "structure": {"method": "A learned potential's quench, last relaxed in r²SCAN+rVV10 by our DFT code.", "cubic_cell_side_angstrom": 10.939, "positions_angstrom": {"C": [[7.31, 9.82, 3.55], [7.1, 3.87, 5.42], [7.29, 5.52, 0.04], [5.59, 1.42, 2.25], [1.7, 3.79, 5.21], [3.93, 9.63, 2.42], [5.64, 1.1, 5.16], [10.58, 10.07, 10.46], [1.09, 7.5, 9.46], [9.19, 7.27, 10.5], [6.92, 9.44, 6.49], [8.18, 1.49, 6.74], [5.1, 6.85, 6.79], [2.48, 10.51, 9.36], [8.06, 5.52, 7.84], [10.39, 4.63, 9.6], [9.5, 8.41, 7.86], [0.25, 6.01, 6.88], [8.85, 7.32, 5.17], [5.27, 10.83, 10.72], [4.39, 3.28, 6.82], [9.9, 4.33, 3.92], [0.35, 6.01, 1.26], [0.83, 6.82, 3.97], [8.41, 1.61, 3.68], [1.71, 3.38, 2.16], [9.58, 3.29, 1.21]], "H": [[3.16, 0.71, 6.41], [2.84, 10.47, 8.32], [5.68, 10.49, 9.76], [0.78, 9.61, 4.06], [4.8, 6.54, 0.15], [3.69, 8.06, 9.3], [6.88, 4.94, 5.33], [5.76, 0.62, 7.86], [10.59, 1.77, 5.13], [6.42, 9.18, 3.48], [6.86, 2.25, 10.86]], "N": [[0.93, 2.12, 10.39], [9.73, 8.88, 1.88], [6.76, 7.75, 9.07], [1.03, 8.76, 6.5], [3.0, 1.26, 3.78], [3.75, 2.37, 9.58], [9.28, 1.68, 9.68], [10.73, 0.19, 7.84], [4.44, 3.57, 3.86], [9.57, 10.22, 5.47], [1.63, 3.65, 8.1], [2.86, 0.96, 0.98], [8.19, 0.31, 1.04], [7.06, 3.98, 2.59], [10.92, 0.78, 1.81], [8.83, 6.24, 2.38], [9.95, 3.54, 6.82], [5.28, 5.0, 9.08], [8.08, 10.51, 9.01], [4.62, 4.2, 1.1], [6.92, 8.68, 0.92]], "Si": [[5.36, 3.02, 5.35], [5.07, 9.1, 0.77], [6.68, 0.72, 3.66], [5.44, 8.35, 5.94], [1.41, 7.32, 7.56], [5.45, 5.21, 10.8], [3.65, 0.77, 10.34], [0.14, 9.95, 1.35], [8.24, 9.06, 5.08], [5.42, 3.35, 2.43], [6.57, 0.42, 6.63], [6.24, 6.24, 8.14], [2.37, 8.87, 1.5], [9.09, 0.85, 8.15], [8.06, 3.57, 7.01], [9.33, 1.55, 2.02], [7.36, 7.47, 10.7], [0.07, 4.45, 7.85], [9.72, 6.3, 3.96], [1.77, 6.68, 2.28], [8.72, 5.59, 9.62], [0.82, 5.78, 10.42], [9.79, 7.17, 1.29], [2.79, 4.0, 6.79], [10.51, 9.65, 6.84], [1.47, 8.5, 4.79], [3.32, 6.31, 6.78], [6.42, 1.04, 0.66], [3.84, 0.45, 5.11], [2.57, 8.66, 10.08], [8.1, 4.85, 1.55], [8.97, 0.08, 10.39], [0.72, 0.15, 9.34], [1.37, 1.77, 1.22], [2.89, 4.67, 1.25], [3.78, 9.16, 4.34], [8.11, 3.48, 3.93], [8.08, 9.51, 1.89], [3.84, 0.57, 2.37], [9.18, 0.96, 5.26], [1.49, 5.75, 5.35], [7.72, 8.98, 8.17], [10.9, 4.26, 2.2], [10.32, 8.35, 9.56], [5.27, 3.3, 8.41], [2.23, 3.11, 9.59], [9.36, 6.77, 6.85], [2.73, 3.01, 3.8], [10.19, 2.95, 10.41], [10.8, 3.47, 5.31]]}}, "density": {"method": "It's an input.", "g_per_cm3": 2.58}, "pressure": {"method": "The static pressure at that density, in r²SCAN+rVV10 by our DFT code.", "known_error": "It was within 1.5 GPa of VASP's in 19 films. It depends on the quench, and isn't a prediction of a deposited film's stress.", "gpa": -8.3}, "thermal_conductivity": {"method": "Calculated by the harmonic theory of Allen and Feldman, in r²SCAN+rVV10 without spin, by our plane-wave PAW DFT code. That relaxed the cell's atoms again at its volume, to 0.003 eV/Å, and found its force constants by perturbation theory, at 500 eV and the k-point (¼, ¼, ¼). They were interpolated to 4×4×4 wavevectors, with the long-ranged forces of the Born charges. A mode's diffusivity sums its couplings to the others by the heat flux, and we gave that sum's delta function a Gaussian's standard deviation of 1.7 meV, which is four spacings of the lower half of the modes. The modes have Bose–Einstein statistics, and the structure is frozen at every temperature. Anharmonicity, the long free paths of sound waves, any electrons' heat and a film's interfaces are left out.", "known_error": "It failed its check, and can read far too low. For 17 films of silicon nitride, silicon and carbon at room temperature, it gave a median 0.7 of the measured value, and 0.4 to 1.0 for eight in ten. It told them apart no better than one constant does. Hydrogenated silicon came out at a third of the measured value, and a bulk diamond-like carbon at under a tenth. Three carbon films read 0.8 to 1.5 at room temperature, and 0.4 to 0.9 at 100 K.", "cautions": ["Some of these results are doubtful; see the notes after them."], "at_300_k_w_per_m_k": 1.08, "along_x_y_and_z_at_300_k_w_per_m_k": [1.08, 1.0, 1.16], "by_temperature_w_per_m_k": {"100 K": 0.439, "150 K": 0.686, "200 K": 0.864, "250 K": 0.991, "300 K": 1.08, "400 K": 1.2, "500 K": 1.27, "600 K": 1.31}, "notes_on_the_results": {"cautions": ["In this cell, halving or doubling the Gaussian changes the value at 100 K by 18%."]}}, "dielectric_response": {"method": "Perturbation theory in r²SCAN+rVV10 by our DFT code, on a shifted 2×2×2 mesh, with the ions' part from the harmonic modes at Γ. One soft mode can dominate that part in a cell.", "known_error": "These weren't checked against measurements, and defect levels in a quenched cell's gap can inflate them. In 16 cells the electronic constant was a median 7% above that of a method in VASP, and the static one 11%.", "electronic_dielectric_constant": 6.87, "static_dielectric_constant": 12.1, "mean_born_charges_e": {"C": -2.5, "H": -0.36, "N": -2.93, "Si": 2.66}}, "run_times": ["r²SCAN+rVV10 relaxation, perturbation theory with a field and Allen–Feldman sums in our DFT code (109 atoms): 745 s on 16 vCPUs (AMD EPYC)."]}